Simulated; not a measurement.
{"material": "amorphous Sc₀.₇B₀.₃O₀.₉₁N₀.₃₉ on GaN", "family": "amorphous insulators on GaN and silicon carbide", "design": {"channel": "GaN", "host": "Sc", "guest": "B", "share": 0.3, "nitrogen": 0.3}, "what": "one cell of amorphous Sc₀.₇B₀.₃O₀.₉₁N₀.₃₉", "formula": "Sc35B15N20O45", "method": "Quenched from the melt with the learned potential PET-MAD, which also gave the vibrations, and relaxed with its cell in r²SCAN (our DFT code). The gap with vibrations is from one snapshot, so its difference from the gap at rest is noisy. A gap is at Γ. It passes over one filled level for every 20 anions, and up to as many empty ones that are spread over fewer than ten atoms. The optical permittivity is from r²SCAN in VASP.", "check_against_measurements": {"summary": "Barriers for holes were compared with 18 photoemission values from three groups, mostly of simple oxides on GaN. A change of insulator within one group's values was 0.63 eV off, against 1.03 eV for predicting no change, but among the metal oxides alone it was hardly better than predicting no change. Barriers for electrons failed the same check (1.6 eV off, no better than no change), and oxynitrides, the interface's own dipole and the other properties are unchecked.", "properties": {"barrier for holes": {"bar": "missed, with an error in a change of 0.63 eV, where 0.5 was allowed and predicting no change gives 1.03", "least_change_taken_as_resolved": "0.65 eV"}}, "failed": {"barrier for electrons": "an error in a change of 1.63 eV, against a bar of 0.50 and 1.60 for predicting no change"}}, "known_limit": "Against 12 measured cases on GaN and SiC, ten of this method's conduction edges were within about 0.8 eV, as often high as low. MgO's was about 3 eV too low, and that of an oxide of Al and Ti 1.5 eV too high. So a change in the barrier for electrons between insulators was no better than predicting none.", "caveats": ["By our own rule, a cell is partly crystallised if its cations' strongest Bragg peak is over half a perfect crystal's. Glassy ones have 0.15 to 0.4 of it, and some lie between.", "The hybrid's gaps of these glasses can miss those of real films by about 2 eV either way. Silica's is 9.9 eV against a measured 8.9 (Afanas'ev and Stesmans, 2000), and MgO's barriers on GaN are 2.3 eV for holes and 0.1 for electrons, against a measured 1.2 and 2.8 (Supardan and colleagues, 2019)."], "quench_ps": 13.8, "partly_crystallised": false, "density_g_cm3": 3.249, "optical_permittivity_zz": 4.321, "gap_ev": {"r2scan": 3.595, "hse06": 4.555, "dielectric_dependent_pbe0": 5.149, "dielectric_dependent_pbe0_with_vibrations": 5.076}, "cations": {"B": {"anions_around": 2.867, "median_bond_angstrom": 1.411}, "Sc": {"anions_around": 5.743, "median_bond_angstrom": 2.141}}, "largest_force_left_ev_angstrom": 0.03, "structure_from_learned_potential": {"lattice_angstrom": [[11.221, 0.0, 0.0], [0.0, 11.221, 0.0], [0.0, 0.0, 11.221]], "sites_fractional": [["N", 0.8505, 0.2338, 0.9192], ["B", 0.1926, 0.3764, 0.6], ["N", 0.5441, 0.686, 0.2315], ["N", 0.2467, 0.3726, 0.4981], ["Sc", 0.3046, 0.4806, 0.3582], ["O", 0.3299, 0.5345, 0.7925], ["Sc", 0.2074, 0.9819, 0.2635], ["Sc", 0.9828, 0.6551, 0.9512], ["Sc", 0.1673, 0.2036, 0.4162], ["Sc", 0.851, 0.577, 0.275], ["O", 0.068, 0.2774, 0.9008], ["Sc", 0.6715, 0.2675, 0.9724], ["O", 0.8955, 0.3032, 0.7164], ["Sc", 0.1007, 0.6983, 0.336], ["O", 0.399, 0.9414, 0.6363], ["Sc", 0.6215, 0.1964, 0.5773], ["B", 0.4929, 0.9298, 0.5533], ["Sc", 0.8977, 0.4866, 0.7365], ["N", 0.5174, 0.3591, 0.9058], ["Sc", 0.1156, 0.471, 0.1495], ["N", 0.107, 0.3158, 0.2689], ["N", 0.2295, 0.6029, 0.2322], ["Sc", 0.9434, 0.035, 0.4798], ["O", 0.2219, 0.8397, 0.3849], ["O", 0.6606, 0.0838, 0.9774], ["Sc", 0.0385, 0.7339, 0.667], ["O", 0.8543, 0.715, 0.6543], ["N", 0.6146, 0.2889, 0.1519], ["Sc", 0.6869, 0.0055, 0.1419], ["N", 0.0589, 0.0614, 0.3356], ["O", 0.5209, 0.4696, 0.6596], ["Sc", 0.2819, 0.685, 0.076], ["N", 0.01, 0.5024, 0.3473], ["O", 0.0145, 0.812, 0.0692], ["O", 0.1803, 0.0699, 0.8503], ["O", 0.4701, 0.877, 0.4487], ["O", 0.7421, 0.6305, 0.4202], ["B", 0.642, 0.4545, 0.6547], ["Sc", 0.2273, 0.2074, 0.9859], ["N", 0.6093, 0.9743, 0.5941], ["Sc", 0.5862, 0.5692, 0.3673], ["Sc", 0.4226, 0.3767, 0.0856], ["Sc", 0.9717, 0.1665, 0.2149], ["N", 0.794, 0.9174, 0.4568], ["B", 0.9302, 0.9019, 0.0699], ["B", 0.8445, 0.2067, 0.7833], ["Sc", 0.8801, 0.3034, 0.5297], ["O", 0.9275, 0.5509, 0.1111], ["O", 0.4089, 0.3768, 0.2627], ["O", 0.693, 0.3727, 0.5798], ["N", 0.0515, 0.6542, 0.5041], ["B", 0.4233, 0.306, 0.8544], ["O", 0.6948, 0.4608, 0.2617], ["O", 0.7504, 0.4269, 0.0572], ["Sc", 0.8409, 0.0459, 0.9226], ["B", 0.0023, 0.3722, 0.3203], ["O", 0.0653, 0.8127, 0.8419], ["O", 0.7219, 0.1716, 0.7575], ["O", 0.7954, 0.1056, 0.2299], ["O", 0.0439, 0.5854, 0.7799], ["B", 0.6837, 0.3942, 0.1595], ["B", 0.878, 0.4559, 0.0372], ["O", 0.5202, 0.0241, 0.192], ["B", 0.1858, 0.7933, 0.8174], ["Sc", 0.4549, 0.1901, 0.2678], ["N", 0.2318, 0.7807, 0.6996], ["N", 0.8932, 0.3081, 0.3354], ["N", 0.5165, 0.7008, 0.7453], ["O", 0.3315, 0.8445, 0.1612], ["Sc", 0.3996, 0.5982, 0.6245], ["O", 0.3038, 0.1111, 0.3353], ["Sc", 0.1853, 0.4608, 0.8613], ["O", 0.9577, 0.347, 0.0672], ["Sc", 0.3975, 0.8281, 0.784], ["B", 0.0052, 0.5404, 0.4736], ["N", 0.4526, 0.5878, 0.0357], ["Sc", 0.3372, 0.1, 0.7406], ["Sc", 0.6018, 0.0393, 0.7955], ["O", 0.5004, 0.1586, 0.7063], ["O", 0.2614, 0.8055, 0.9173], ["Sc", 0.213, 0.9161, 0.5574], ["O", 0.1441, 0.5881, 0.9957], ["B", 0.5066, 0.6367, 0.1314], ["B", 0.7684, 0.8238, 0.9391], ["O", 0.7175, 0.8883, 0.8433], ["B", 0.9598, 0.2839, 0.9585], ["N", 0.9716, 0.0248, 0.0531], ["Sc", 0.0762, 0.1796, 0.7233], ["O", 0.9293, 0.7327, 0.3034], ["O", 0.9234, 0.095, 0.765], ["N", 0.4162, 0.6061, 0.4418], ["O", 0.023, 0.1943, 0.5432], ["Sc", 0.4977, 0.5426, 0.8511], ["O", 0.136, 0.3695, 0.6993], ["O", 0.8982, 0.4871, 0.9168], ["Sc", 0.393, 0.7654, 0.3331], ["O", 0.7098, 0.5236, 0.7341], ["O", 0.5625, 0.2074, 0.4074], ["O", 0.3888, 0.1942, 0.0793], ["N", 0.3151, 0.2652, 0.8299], ["Sc", 0.7238, 0.2362, 0.3236], ["O", 0.7942, 0.708, 0.9118], ["N", 0.8019, 0.8865, 0.045], ["B", 0.7035, 0.9478, 0.522], ["O", 0.2432, 0.3869, 0.0356], ["O", 0.7795, 0.1609, 0.4936], ["Sc", 0.8626, 0.7507, 0.4721], ["O", 0.2235, 0.0397, 0.086], ["O", 0.4423, 0.9824, 0.8788], ["O", 0.0346, 0.9005, 0.5667], ["Sc", 0.402, 0.0011, 0.0638], ["O", 0.945, 0.4719, 0.5566], ["Sc", 0.1195, 0.9499, 0.971], ["Sc", 0.7055, 0.7158, 0.7472], ["O", 0.2158, 0.0942, 0.6099]]}, "structure_after_r2scan": {"lattice_angstrom": [[11.261, 0.042, 0.042], [0.042, 11.102, 0.045], [0.042, 0.045, 11.186]], "sites_fractional": [["N", 0.8499, 0.2337, 0.915], ["B", 0.1978, 0.3727, 0.599], ["N", 0.5405, 0.6777, 0.2321], ["N", 0.2544, 0.3625, 0.4984], ["Sc", 0.2966, 0.4787, 0.3569], ["O", 0.3287, 0.5374, 0.7896], ["Sc", 0.2052, 0.981, 0.2605], ["Sc", 0.9828, 0.6551, 0.9559], ["Sc", 0.1707, 0.199, 0.4202], ["Sc", 0.8544, 0.5424, 0.2918], ["O", 0.067, 0.2747, 0.8986], ["Sc", 0.6719, 0.2699, 0.9671], ["O", 0.8968, 0.3064, 0.7155], ["Sc", 0.095, 0.6972, 0.3325], ["O", 0.3981, 0.9439, 0.6364], ["Sc", 0.6234, 0.1984, 0.5774], ["B", 0.4926, 0.9275, 0.5547], ["Sc", 0.8953, 0.4929, 0.7405], ["N", 0.5177, 0.3587, 0.9005], ["Sc", 0.1182, 0.4687, 0.1456], ["N", 0.1112, 0.3117, 0.2682], ["N", 0.2282, 0.6034, 0.2274], ["Sc", 0.9418, 0.0362, 0.4801], ["O", 0.2194, 0.8388, 0.3818], ["O", 0.6619, 0.0854, 0.9761], ["Sc", 0.0304, 0.745, 0.6677], ["O", 0.8492, 0.7136, 0.6555], ["N", 0.6076, 0.2871, 0.1443], ["Sc", 0.6903, 0.0133, 0.1436], ["N", 0.0561, 0.0609, 0.3344], ["O", 0.5219, 0.4764, 0.653], ["Sc", 0.2832, 0.6856, 0.0732], ["N", 0.0349, 0.5018, 0.3608], ["O", 0.0168, 0.8135, 0.0753], ["O", 0.1818, 0.0698, 0.8447], ["O", 0.4694, 0.8715, 0.4518], ["O", 0.7342, 0.6121, 0.4247], ["B", 0.642, 0.458, 0.6553], ["Sc", 0.2286, 0.2071, 0.9834], ["N", 0.6086, 0.9718, 0.5946], ["Sc", 0.5772, 0.5579, 0.3679], ["Sc", 0.4227, 0.3765, 0.084], ["Sc", 0.9736, 0.1728, 0.2107], ["N", 0.7947, 0.914, 0.4575], ["B", 0.9324, 0.905, 0.074], ["B", 0.8445, 0.2075, 0.7805], ["Sc", 0.8817, 0.3097, 0.5317], ["O", 0.9292, 0.5409, 0.121], ["O", 0.4093, 0.3795, 0.2626], ["O", 0.695, 0.3755, 0.5813], ["N", 0.0489, 0.6652, 0.5066], ["B", 0.4243, 0.3063, 0.8489], ["O", 0.6895, 0.4476, 0.264], ["O", 0.7516, 0.4243, 0.059], ["Sc", 0.8425, 0.0451, 0.9202], ["B", 0.0151, 0.3755, 0.3271], ["O", 0.0644, 0.815, 0.8434], ["O", 0.7227, 0.1725, 0.7538], ["O", 0.7975, 0.1183, 0.2276], ["O", 0.0402, 0.5891, 0.7814], ["B", 0.6783, 0.39, 0.1559], ["B", 0.8801, 0.4506, 0.0429], ["O", 0.5235, 0.0249, 0.193], ["B", 0.1843, 0.7925, 0.816], ["Sc", 0.4559, 0.1895, 0.2696], ["N", 0.2311, 0.7811, 0.6982], ["N", 0.8947, 0.3317, 0.3352], ["N", 0.5162, 0.7062, 0.7447], ["O", 0.3347, 0.8452, 0.1592], ["Sc", 0.3967, 0.6048, 0.6235], ["O", 0.3047, 0.1063, 0.3336], ["Sc", 0.1851, 0.4619, 0.8573], ["O", 0.9569, 0.3359, 0.069], ["Sc", 0.3944, 0.8317, 0.7859], ["B", 0.0134, 0.5459, 0.4822], ["N", 0.4519, 0.5854, 0.0329], ["Sc", 0.3366, 0.104, 0.7348], ["Sc", 0.6014, 0.0405, 0.7982], ["O", 0.5015, 0.1604, 0.7048], ["O", 0.2589, 0.8045, 0.9167], ["Sc", 0.2148, 0.9154, 0.5543], ["O", 0.1441, 0.5883, 0.9946], ["B", 0.5056, 0.6316, 0.13], ["B", 0.7702, 0.8238, 0.9433], ["O", 0.718, 0.8893, 0.8467], ["B", 0.9591, 0.2804, 0.956], ["N", 0.9725, 0.0291, 0.0537], ["Sc", 0.0746, 0.1787, 0.7203], ["O", 0.9199, 0.7125, 0.305], ["O", 0.9232, 0.0938, 0.7612], ["N", 0.4077, 0.6043, 0.44], ["O", 0.0216, 0.1965, 0.5401], ["Sc", 0.4966, 0.5435, 0.8481], ["O", 0.1358, 0.3708, 0.6959], ["O", 0.9032, 0.4854, 0.923], ["Sc", 0.392, 0.765, 0.3309], ["O", 0.7052, 0.5234, 0.7412], ["O", 0.5661, 0.2127, 0.4066], ["O", 0.3864, 0.1935, 0.0809], ["N", 0.315, 0.268, 0.8274], ["Sc", 0.7263, 0.2474, 0.3253], ["O", 0.7974, 0.7076, 0.9149], ["N", 0.8046, 0.8891, 0.047], ["B", 0.7028, 0.9433, 0.5225], ["O", 0.2428, 0.3861, 0.0323], ["O", 0.7835, 0.1664, 0.4898], ["Sc", 0.8507, 0.7379, 0.4683], ["O", 0.2235, 0.039, 0.0825], ["O", 0.4419, 0.9851, 0.8804], ["O", 0.0387, 0.9125, 0.5749], ["Sc", 0.4044, 0.0025, 0.0654], ["O", 0.9439, 0.4801, 0.5611], ["Sc", 0.1203, 0.9507, 0.9686], ["Sc", 0.7032, 0.7205, 0.7515], ["O", 0.217, 0.0985, 0.6024]]}, "run_times": ["r²SCAN and HSE06 on the channel's crystal in our DFT code (4 atoms): 11 s on 16 vCPUs (Intel Xeon).", "melt, quench and vibrations of the glass with PET-MAD, 6 runs (115 atoms): 2,608 to 4,365 s each on 4 vCPUs (AMD EPYC).", "r²SCAN relaxation of the glass in our DFT code, 6 runs (115 atoms): 144 to 782 s each on 16 vCPUs (AMD EPYC, Intel Xeon).", "levels of the glass in our DFT code, once with HSE06 and twice with dielectric-dependent PBE0, 6 runs (115 atoms): 249 to 501 s each on 16 vCPUs (AMD EPYC, Intel Xeon).", "melt and quench of the insulator on the channel with PET-MAD, 10 runs (298 atoms): 774 to 1,953 s each on 16 vCPUs (AMD EPYC, Intel Xeon).", "r²SCAN relaxation of the stack in our DFT code, 10 runs (388 atoms): 407 to 899 s each on 16 vCPUs (AMD EPYC, Intel Xeon)."]}